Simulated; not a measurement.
{"formula": "NbAuZn4", "space_group": "P6/mmm", "property": "plasma frequency and Fermi velocity", "method": {"name": "r²SCAN", "program": "The DFT code and BoltzTraP2 26.3.1", "known_error": "In our tests on 28 metals, its plasma frequencies missed the measured ones by 13% in the median and were mostly too high, most of all in the magnets Fe and FeSn, at 1.7 and 2.6 times the measured."}, "notes": ["BoltzTraP2 interpolated the bands from 180 irreducible k-points. The sums over the Fermi surface are at 300 K, without spin–orbit coupling. The plasma frequency is Drude's, unscreened. All electrons are taken to have one mean free path λ, which isn't calculated. Correlations that make electrons heavier are left out."], "structure": {"cell": {"a": 4.219, "c": 5.928}, "sites": [["Nb", "1a", 0, 0, 0], ["Au", "1b", 0, 0, 0.5], ["Zn", "4h", "1/3", "2/3", 0.2424]], "relaxed_in": "r²SCAN", "starting_structure": "a calculated one from the Alexandria database"}, "values": {"plasma_frequency_eV": 4.57, "rms_fermi_velocity_1e5_m_per_s": 5.93, "resistivity_times_mean_free_path_1e-16_ohm_m2": 14.4, "lowest_plasma_frequency_eV": 3.86, "highest_plasma_frequency_eV": 5.74, "resistivity_times_mean_free_path_along_best_axis_1e-16_ohm_m2": 9.18, "resistivity_times_mean_free_path_along_worst_axis_1e-16_ohm_m2": 20.3}, "ground_state": {"method": "r²SCAN", "program": "dft", "energy_above_hull_meV_per_atom": 88, "magnetic_order": "none"}, "notes_on_the_results": {"notes": ["The plasma frequency is 3.86 eV in the ab plane and 5.74 along c, with a root mean square of 4.57. On their own k-mesh, these sums have 0.35 states per eV and atom at the Fermi level.", "The resistivity times λ is 20.3 × 10⁻¹⁶ Ω m² in the ab plane and 9.18 along c, with a harmonic mean of 14.4."]}, "run_times": {"this_property": ["r²SCAN single point with band energies, 3 runs (6 atoms, 700 k-points): from 15 s (bands at 180 k-points) to 24 s (bands at 320 k-points) on 4 vCPUs (Intel Xeon), summing to 57 s.", "BoltzTraP2, band interpolation and Boltzmann transport, 2 runs (6 atoms): 8 s (3 bands, 80 irreducible k-points) and 9 s (4 bands, 180 irreducible k-points) on 4 vCPUs (AMD EPYC).", "Together these used 4.9 vCPU-minutes."]}}